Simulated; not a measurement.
{"defect": "a dangling bond on Si, backed by two N and one O", "passivant": "H", "place": "0.7 Å into the amorphous Si₃N₄ from interface 2, Si₃N₄ under SiO₂", "stack": "SiO₂ on Si₃N₄", "series": ["one dangling bond's passivants (at H93, a dangling bond on Si, backed by two N and one O) in a stack of SiO₂ on Si₃N₄, by the passivant", "H on the dangling bonds in a stack of SiO₂ on Si₃N₄"], "model": "The clean cell has 264 atoms and is 11.3 × 11.3 Å in the plane. It repeats 14 Å of amorphous Si₃N₄ and 12 Å of amorphous SiO₂, with no vacuum. The two glasses are one small, fully bonded network, of about 2.8 g/cm³ in the nitride and 2.3 in the oxide. 7% of the nitride's atoms are H, which its band edges and permittivity leave out. The cell is one of 48 networks that were annealed by switching bonds under a model of springs, with 11 H atoms on chosen sorts of site. The learned potential PET-MAD relaxed the lowest, and r²SCAN chose among eight for a low energy, a clean gap and a usual density. The cell was aged until 47 anneals and pushes with PET-MAD proposed nothing that r²SCAN put 0.01 eV lower. r²SCAN then relaxed its atoms and its period. A real interface has many local structures, and this is only one.", "method": "Plane-wave PAW DFT in our DFT code, with waves that fade out about a cutoff of 510 eV and end at 561, the one k-point (¼, ¼, ¼) and 0.01 eV of Gaussian smearing. The meta-GGA r²SCAN and the screened hybrid HSE06 each relaxed all the atoms, at a fixed lattice. The learned potential PET-MAD, which knows no charge, relaxed 12 starts of the bare defect and 13 with the passivant, and proposed their forms. Rough neutral single points, and then the relaxed states' orbitals, suggested which charges could be stable with the Fermi level between about -1.6 and 5.1 eV on HSE06's scale below. No charge past ±4 was tried, nor past ±2 in a cell that differs from the clean one only by an O atom or an added H. r²SCAN relaxed the likeliest forms, and any that were built by rule, with the charge +1, 0, −1 or −2 when bare and 0 with the passivant. In each charge that the passivated one held, it also relaxed any new form among the lowest two that another learned potential found from those forms and 32 or more distortions. HSE06 relaxed the lowest of them, and further starts. Each charge's lowest state was then solved again with a free spin and a search for lower electronic states. A charge counts only if it stays at the defect, and its periodic images are removed by this study's own solution of Komsa and Pasquarello's model for layered dielectrics. The single points are only of the charges that HSE06 holds. So small a cell can't show a shallow level. A layer's band edges are calculated apart, in the same functional on a k-mesh, and lined up by the potential at its inner atoms. They are the bulk material's, and lack a thin layer's confinement, though a monolayer's are those of the lone sheet. A crystal's have r²SCAN's shift from spin–orbit coupling, which nothing else has, and a glass's lie in the tails of its bands. No energy has vibrations or temperature.", "known_errors": "Against 10 measured activation energies of H₂'s reaction with dangling bonds and of the H's loss, with zero-point terms, HSE06 was 0.35 eV off on average (16% of their size). That missed our marks, but beat predicting no change between like cases. The others' mean misses were: HISS 0.36 eV (17%), r²SCAN 0.39 eV (18%). At the Si and Ge of a channel, its barriers counted from H₂ in the gas were on average 0.33 eV too low (21%), and its energies to free an H atom 0.48 eV too high (18%). Some of the measured barriers count from H₂ dissolved in the oxide, which could move that first error by 0.1 eV (6%) either way. Those are all in Si, SiGe, SiC or SiO₂, and no other material's, passivant's or step's energy was checked. r²SCAN's anharmonic X–H stretches were on average 2.6% from 12 measured ones, some of them on free surfaces. That failed our check, as it did no better between like cases than predicting no change. Against 10 measured levels of dangling bonds at Si and SiC under SiO₂, HSE06 was 0.58 eV off on average (28% of the gap). That failed our check, as it did no better between like cases than predicting no change. On Si its +1/0 levels were on average 0.31 eV too low (28%), and its 0/−1 levels 0.13 eV too high (12%). On SiC those of a C adatom over a second-layer C, which may not be the measured centre, were 2.01 eV too high (62%). Against 46 measured levels of main-group defects in bulk crystals, placed in the middle of such stacks' channels, HSE06 gave a value for 43, and was 0.13 eV off on average (7% of the gap). That missed our marks, but beat predicting no change between like cases. Against 24 measured levels of transition metals placed likewise, HSE06 was 0.18 eV off on average (13% of the gap). That passed our check. Against 9 measured levels in insulators, which are less surely assigned, HSE06 gave a value for 7, and was 0.54 eV off on average (8% of the insulator's calculated gap), mostly too low. That missed our marks, but beat predicting no change between like cases. Against 36 measured valence offsets at insulators, HSE06 was 0.73 eV off on average (36% of their size), mostly too low. That missed our marks, but beat predicting no change between like cases. HSE06's isotropic hyperfine couplings were a median of 22% from 9 measured ones. That missed our marks, but beat predicting no change between like cases. This stack's HSE06 barrier for holes from amorphous Si₃N₄ into amorphous SiO₂, as a mean over its interfaces, is 0.28 eV (11%) under one laboratory's measurement. At the nitride's K centre (a dangling bond on Si with three N behind it), HSE06 had the neutral's spin on that Si, as measured, at 6 of 6 sites, and the measured negative U at 2 of 6 sites (with no value at 1). The mean of its two levels was 1.22 eV too low (27% of the gap). This is no independent check. A 4×4 k-mesh moved r²SCAN's formation energies of seven defects by up to 0.03 eV (about 1%) in a stack on Si that is 12 Å wide, and a Si vacancy's by 0.18 eV (about 5%) in one of 11 Å. The search for forms had one round unless the method says two, and it can miss a lower one, above all in a glass. After one round, a harder search put some charge over 0.1 eV lower in r²SCAN in 18 of 70 random defects, by 0.55 eV on average (19% of those formation energies) and up to 1.3. After two, a third round did so in 8 of 50 others, by 0.47 eV on average (23% of those formation energies) and up to 1.0. A state with fewer than two unpaired electrons had our DFT code's light search for lower electronic states, and its standard one lowered none of 180 such states. In 139 defects, VASP's r²SCAN levels on the same structures differed by 0.02 eV on average (0.8% of the first layer's HSE06 gap). In 73 cases drawn at random, a wider search from another seed found a passivated form over 0.1 eV lower in r²SCAN for 21, by up to 3.44 eV (74% of its binding energy). In 69 cases, VASP's r²SCAN binding energy on the same structures differed by 0.03 eV on average (0.5%).", "notes": ["The passivated site is the clean stack's own, which was built round this H.", "In each charge the search preferred forms in which the passivant stays as a cap on that atom. One with other bonds can be lower.", "Bare: In charge +1 it lies 1.9 Å into the amorphous Si₃N₄ from interface 2, Si₃N₄ under SiO₂.", "With the passivant: No other charge was run, as no form had an orbital at the defect that could take one in that range. This cell can't show a shallow level."], "conventions": "Edges, levels and orbitals count from each functional's own valence edge of amorphous Si₃N₄, where that layer comes nearest to the bare defect. A built-in field makes that edge vary with depth, which moves any energy that changes the charge. A binding energy is what it takes to remove the passivant, and a reaction energy is negative where passivation gives energy off. An energy at an edge or at mid-gap has the Fermi level there in amorphous Si₃N₄, and each defect in its lowest held charge. Atoms keep their numbers in the clean stack, added ones follow those, and z runs across the layers. Each near atom is at its periodic image nearest the defect, so a bond may cross the cell's edge. An IAO charge is an atom's charge in our DFT code's intrinsic atomic orbitals.", "band_edges_eV": {"HSE06": {"amorphous Si₃N₄": {"valence": 0.0, "conduction": 4.44}, "amorphous SiO₂": {"valence": -2.33, "conduction": 5.14}}, "HISS": {"amorphous Si₃N₄": {"valence": 0.0, "conduction": 5.27}, "amorphous SiO₂": {"valence": -2.54, "conduction": 6.0}}, "TASK": {"amorphous Si₃N₄": {"valence": 0.0, "conduction": 4.51}, "amorphous SiO₂": {"valence": -2.29, "conduction": 6.21}}, "r²SCAN": {"amorphous Si₃N₄": {"valence": 0.0, "conduction": 3.55}, "amorphous SiO₂": {"valence": -2.11, "conduction": 4.26}}}, "binding_energy_eV": {"against a free H atom": {"with both in charge 0": {"HSE06": 4.02, "HISS": 4.11, "r²SCAN": 4.04}, "at the valence edge": {"HSE06": 1.98, "HISS": 1.71, "r²SCAN": 2.81}, "at mid-gap": {"HSE06": 4.02, "HISS": 4.11, "r²SCAN": 3.97}, "at the conduction edge": {"HSE06": 1.95, "HISS": 1.86, "r²SCAN": 2.2}}}, "reaction_energy_at_mid-gap_eV": {"exchanging atoms with H₂ molecules": {"HSE06": -1.76, "HISS": -1.85, "r²SCAN": -1.64}}, "effect on the gap of amorphous Si₃N₄": {"bare, it has a deep level in the gap; with the passivant, it is neutral across the gap": ["HSE06", "HISS", "r²SCAN"]}, "lowest_held_charges_as_the_Fermi_level_rises_through_that_gap": {"bare": {"HSE06": ["+1", "0", "−1"], "HISS": ["+1", "0", "−1"], "TASK": ["+1", "0", "−1"], "r²SCAN": ["+1", "0", "−1"]}, "passivated": {"HSE06": ["0"], "HISS": ["0"], "r²SCAN": ["0"]}}, "charge_transition_levels_eV": {"bare": {"+1/0": {"HSE06": 2.04, "HISS": 2.4, "TASK": 1.44, "r²SCAN": 1.23}, "0/−1": {"HSE06": 2.37, "HISS": 3.03, "TASK": 1.94, "r²SCAN": 1.71}}, "passivated": "No deep level was found."}, "agreement_of_the_functionals": {"spread_of_the_binding_energy_at_mid-gap": "0.14 eV, or 3% of HSE06's binding energy", "all_give_the_reaction_with_the_elements_one_sign": true, "all_give_one_effect_on_the_gap": true}, "bare_at_mid-gap_in_HSE06": [{"charge": "0", "net_spin_moment_mu_B": 1, "atoms": [{"atom": "Si92", "bonds_angstrom": {"O260": 1.639, "N37": 1.697, "N3": 1.844}, "bond_angles_degrees": [88.9, 113.8, 115.3], "iao_charge": 1.2, "iao_charge_in_the_clean_stack": 1.37}], "largest_move_of_a_host_atom_angstrom": {"within 5 Å": 0.05, "beyond": 0.03}, "hirshfeld_spins": {"Si92": 0.62}, "hyperfine_couplings_MHz": [{"atom": "Si92", "isotope": "Si-29", "isotropic": -1103.6, "principal_values": [-1223.1, -1044.6, -1043.2]}, {"atom": "O260", "isotope": "O-17", "isotropic": -47.3, "principal_values": [-75.6, -33.8, -32.6]}, {"atom": "N37", "isotope": "N-14", "isotropic": 32.1, "principal_values": [28.9, 29.4, 37.9]}, {"atom": "N3", "isotope": "N-14", "isotropic": 22.9, "principal_values": [18.7, 18.8, 31.2]}], "localised_orbitals": [{"eV": 0.72, "spin": "up", "filling": 1.0, "share_on_the_near_atoms": 0.92, "largest_shares": {"Si92": 0.53, "N3": 0.11, "O260": 0.09, "N37": 0.08}}, {"eV": 3.75, "spin": "down", "filling": 0.0, "share_on_the_near_atoms": 0.9, "largest_shares": {"Si92": 0.54, "O260": 0.08}}], "included_correction_for_periodic_images_eV": 0.0}], "passivated_in_HSE06": [{"charge": "0", "net_spin_moment_mu_B": 0, "atoms": [{"atom": "Si92", "bonds_angstrom": {"H93": 1.46, "O260": 1.627, "N37": 1.687, "N3": 1.822}, "bond_angles_degrees": [89.9, 108.6, 111.1, 114.0, 115.6, 115.8], "iao_charge": 1.37, "iao_charge_in_the_clean_stack": 1.37}, {"atom": "H93", "bonds_angstrom": {"Si92": 1.46}, "iao_charge": -0.14, "iao_charge_in_the_clean_stack": -0.14}], "distances_across_the_defect_angstrom": {"Si92–H93": 1.46}, "largest_move_of_a_host_atom_angstrom": {"within 5 Å": 0.0, "beyond": 0.0}, "included_correction_for_periodic_images_eV": 0.0, "near_atoms_angstrom": {"Si92": [0.06, 0.24, 0.69], "H93": [-0.06, -0.24, -0.69], "O260": [1.51, 0.94, 0.94], "N37": [-1.27, 1.08, 1.29], "N3": [-0.31, -1.14, 1.82], "Si172": [-1.8, -0.42, 2.07], "O215": [-0.28, 2.26, -1.74], "O258": [0.92, -2.73, 0.32], "O203": [1.68, 0.62, -2.42], "Si97": [1.05, -2.19, 1.87], "Si101": [2.88, 0.01, 1.05], "O263": [3.2, -0.17, -0.51], "Si187": [0.44, 1.48, -2.97], "N71": [2.41, -1.13, 2.2], "O224": [-0.63, 0.33, -3.39], "Si137": [3.11, 0.88, -1.74], "Si117": [-1.54, 1.88, 2.8], "H77": [0.16, -0.14, 4.09], "N38": [-0.08, 1.83, 3.73]}}], "hydrogen's_vibrations_in_r²SCAN": {"charge": "0", "stretches_with_only_that_bond's_atoms_moving_per_cm": [{"bond": "Si92–H93", "length_angstrom": 1.46, "with_H": {"harmonic": 2348, "anharmonic_fundamental": 2284}, "with_D": {"harmonic": 1689, "anharmonic_fundamental": 1656}}], "harmonic_modes_of_its_H_with_all_other_atoms_held_per_cm": [780, 869, 2311], "their_zero_point_energy_eV": {"H": 0.245, "D": 0.174}}, "run_times": ["r²SCAN relaxation in our DFT code, 11 runs (263 to 264 atoms): 37 to 195 s each on 16 vCPUs (AMD EPYC).", "search of the defect's forms with the learned potential PET-MAD, 2 runs (263 to 264 atoms): 189 to 337 s each on 16 vCPUs (AMD EPYC).", "r²SCAN single point with a search for lower states in our DFT code, 5 runs (263 to 264 atoms): 81 to 255 s each on 16 vCPUs (AMD EPYC, AMD EPYC 9755).", "r²SCAN rough single points on the proposed forms in our DFT code, 2 runs (263 to 264 atoms): 54 to 68 s each on 16 vCPUs (AMD EPYC, Intel Xeon 6975P-C).", "HSE06 relaxation in our DFT code, 2 runs (263 to 264 atoms): 22 to 40 s each on one H200.", "HSE06 single point with a search for lower states in our DFT code, 3 runs (263 to 264 atoms): 28 to 40 s each on one H200.", "HSE06 relaxation in our DFT code, 4 runs (263 to 264 atoms): 174 to 360 s each on 16 vCPUs (AMD EPYC).", "HSE06 single point with a search for lower states in our DFT code (263 atoms): 30 s on one H100.", "HISS single point with a search for lower states in our DFT code, 4 runs (263 to 264 atoms): 47 to 62 s each on one H200.", "TASK single point with a search for lower states in our DFT code, 4 runs (263 to 264 atoms): 85 to 276 s each on 16 vCPUs (AMD EPYC).", "relaxations with a learned potential, and not DFT (264 atoms): 6 s on one shared H100.", "HSE06 single point with a search for lower states in our DFT code (264 atoms): 1,116 s on 32 vCPUs (AMD EPYC 9755).", "HISS single point with a search for lower states in our DFT code (264 atoms): 875 s on 32 vCPUs (AMD EPYC 9755).", "r²SCAN displacements of hydrogen in our DFT code (264 atoms): 372 s on 16 vCPUs (AMD EPYC)."]}